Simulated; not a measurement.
{"formula": "CaAu2Ga3", "space_group": "C2/m", "property": "optical response and colour of a metal", "method": {"name": "r²SCAN", "program": "dft", "known_error": "In our tests on 21 metals, its reflectance near 633 nm missed the measured one by 4 percentage points in the median, but by 19 to 28 in copper, TiN and AuAl₂, and in an earlier test by 38 in VN."}, "notes": ["The spectrum is that of independent particles, without local fields or spin–orbit coupling. The free electrons' damping isn't calculated, but taken as 0.1 eV. The transitions between bands are smeared by 0.1 eV, and their lifetimes, which would smooth peaks and dips, are left out.", "A reflectance is a flat surface's at normal incidence, and the colour is that of its mirror reflection in daylight. They and ε are means over polarisations. The film is free-standing and has that mean ε, and the sunlight is AM1.5G. The sphere is far smaller than the wavelength, and a value for a range is a mean over photon energy.", "r²SCAN puts the filled d bands of Au too high, so any transitions from them begin too low, in a true metal by some tenths of an eV.", "The lowest plasmon is taken as the first energy at which ε₁ rises through zero with an ε₂ under 2, or under 5 if that zero is sharp. The strongest peak of energy loss can lie far higher. Over 8 eV ε₁ often grazes zero, so the plasmon can be many eV wide, and another zero could have counted. Its energy hasn't been tested against measurement."], "caution": "The crystal's structure or ground state is in some doubt; see the notes after the results.", "structure": {"cell": {"a": 16.706, "b": 4.366, "c": 7.267, "beta": 117.82}, "sites": [["Ca", "4i", 0.1235, 0, 0.0909], ["Au", "4i", 0.2181, 0, 0.7265], ["Au", "4i", 0.4942, 0, 0.7921], ["Ga", "4i", 0.0489, 0, 0.4184], ["Ga", "4i", 0.3188, 0, 0.5274], ["Ga", "4i", 0.3329, 0, 0.1473]], "relaxed_in": "r²SCAN", "starting_structure": "a calculated one from the Alexandria database"}, "values": {"unscreened_plasma_energy_of_free_electrons_eV": 4.66, "least_unscreened_plasma_energy_over_polarisations_eV": 3.48, "polarisation_of_plasmon_and_onset": "in the direction in which the crystal conducts best", "lowest_plasmon_eV": 12.81, "interband_onset_eV": null, "reflectance_percent": {"450 nm": 64, "550 nm": 65, "633 nm": 65, "650 nm": 65}, "permittivity_at_633_nm": {"ε1": -8.9, "ε2": 24}, "interband_ε2": {"0.5 eV": 104, "0.75 eV": 71, "1 eV": 50, "1.25 eV": 35, "1.5 eV": 25, "2 eV": 23, "3 eV": 11, "5 eV": 4.7}, "plasmonic_quality_−ε1/ε2_at_633_nm": 0.38, "colour_CIELAB": {"L*": 84, "a*": 0, "b*": 1, "C*": 1}, "sunlight_absorbed_by_an_opaque_piece_percent": 31, "daylight_through_a_10_nm_film_percent": 20, "width_of_hyperbolic_range_eV": 0.0, "absorption_of_a_small_sphere_in_water_um2_per_um3": {"400 to 700 nm": 15, "700 to 1350 nm": 3.9}, "mean_interband_ε2_from_800_to_2500_nm": 53}, "ground_state": {"method": "r²SCAN", "program": "dft", "energy_above_hull_meV_per_atom": 47, "magnetic_order": "none"}, "notes_on_the_results": {"notes": ["The free electrons' plasma energy is 4.66 eV (5.8 along b, 4.3 at 46° from a and 3.5 at 18° from c). The plasmon is given for light polarised in the direction in which the crystal conducts best. With the transitions between bands, the lowest plasmon lies at 12.81 eV, where that polarisation's ε₁ rises through zero and ε₂, with the free electrons' part, is 0.88.", "For light polarised in the direction in which the crystal conducts best, the ε₂ of the transitions between bands is already over 1 at 0.3 eV, the lowest energy that is looked at, so no onset is given. A clear window, in which it stays under 1 just above the plasmon, is looked for only where the plasmon lies under 5 eV.", "At 633 nm, depending on the polarisation, the reflectance runs from 63 to 67%, a contrast of 4 points.", "The absorption of a small sphere of it in water has no strong, clear peak between 0.5 and 5 eV, but rises to 106 μm² per μm³ by 5 eV. The sphere's plasmon needs ε₁ near −3.5 and a small ε₂.", "The remaining notes are on the crystal's structure and ground state.", "The crystal's relaxation moved far from the starting structure."]}, "run_times": {"this_property": ["r²SCAN single point with independent-particle optics (12 atoms, 240 k-points, 60-point k-mesh for the optics, 168 bands, k·p interpolation between the k-points): 26 s on 16 vCPUs (AMD EPYC)."]}}